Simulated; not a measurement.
{"formula": "Cs2KRuOF5", "space_group": "I4mm", "property": "magnetic ground state among collinear orders", "method": {"name": "r²SCAN", "program": "dft", "known_error": "On insulators without a U in our tests, it told rightly whether a magnet has a net moment or is an antiferromagnet in 124 of 135, missed measured ordered moments by 0.4 μB on average, and gave an order to 9 of 22 that really have none. Its competing phases and elements may have used any of our builds. Put on one zero, their energies agreed within 0.13 meV per atom in nine of ten, but about one magnetic run in fifty ended in another state."}, "notes": ["The moments are spins alone, and a site's is that within a sphere whose radius is about 0.4 of its atom's shortest bond. That holds only a third to three quarters of a 4d or 5d ion's spin.", "A label such as F1 counts that element's sites, in the structure's order."], "caution": "Some of these results are doubtful; see the notes after them.", "structure": {"cell": {"a": 6.453, "c": 9.023}, "sites": [["Cs", "4b", 0, 0.5, 0], ["K", "2a", 0, 0, 0.2486], ["Ru", "2a", 0, 0, 0.7605], ["O", "2a", 0, 0, 0.9569], ["F", "2a", 0, 0, 0.5328], ["F", "8c", 0.2196, 0.2196, 0.7487]], "relaxed_in": "r²SCAN", "starting_structure": "a calculated one from the Open Quantum Materials Database"}, "values": {"magnetic_order": "antiferromagnetic", "kind_of_order_is_decided_in_this_method": true, "net_moment_μB_per_formula_unit": 0.0, "site_moments_μB": {"Ru": [0.89, -0.89], "O": [0.44, -0.44], "F1": [0.04, -0.04]}, "list_of_orders": [{"order": "the ground state's order (spins opposed in half of the Ru–Ru pairs at 6.42 Å and all at 6.45 Å)", "energy_meV_per_magnetic_atom": -1.1}, {"order": "spins opposed in half of the Ru–Ru pairs at 6.42 Å and half at 6.45 Å", "energy_meV_per_magnetic_atom": -0.7}, {"order": "spins opposed in all of the Ru–Ru pairs at 6.42 Å and none at 6.45 Å", "energy_meV_per_magnetic_atom": -0.6}, {"order": "parallel spins", "energy_meV_per_magnetic_atom": 0}]}, "ground_state": {"method": "r²SCAN", "program": "dft", "energy_above_hull_meV_per_atom": 0}, "notes_on_the_results": {"notes": ["By their coarse meshes of k-points, the list's energies can be several meV off.", "Spins are opposed in half of the Ru–Ru pairs at 6.42 Å and in all at 6.45 Å. The spins form alternating (110) layers, 4.6 Å apart. With its spins parallel, the net moment is 2.00 μB per formula unit, which counts the spin outside the spheres too.", "This is the lowest state found from five collinear starts. The list's distances and energies, per Ru, are from rougher runs with fewer k-points, on the structure relaxed from parallel spins. With the full k-points, and relaxed only where that promised a gain, this state lies 1.1 meV per Ru below parallel spins. Relaxing this order promised next to no gain, so its structure is the one to which the parallel start relaxed. The list leaves out the state without moments, which lies at +970.", "Without a U, the gap in r²SCAN of a compound with moments on an open d shell can be several times too narrow.", "The ground state leaves out spin–orbit coupling, which is strong on Ru, and can change or remove the moments, and with them the order and any gap."]}}